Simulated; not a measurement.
{"formula": "Sr2NiPd4Sn3", "space_group": "P-4m2", "property": "magnetic moments under pressure", "method": {"name": "r²SCAN, from cells of slightly less and more volume with the shape and atoms relaxed, at 0 K", "program": "dft", "known_error": "In our tests of r²SCAN on three strongly magnetic metals, the net moment's fall with pressure was within 12% of the measured one in two of them, but three times too small in YFe₂, and in 29 crystals whose d ln m/d ln V was 1 or more, another meta-GGA found no magnetic order in half, and typically differed by a factor of two in the rest."}, "notes": ["The values leave out spin–orbit coupling.", "The remaining notes are on the crystal's structure and ground state.", "r²SCAN can give a metal moments that are too large, or that the real one lacks, and can choose the wrong order."], "caution": "The crystal's structure or ground state is in some doubt; see the notes after the results.", "structure": {"cell": {"a": 4.519, "c": 10.788}, "sites": [["Sr", "2g", 0, 0.5, 0.2423], ["Ni", "1a", 0, 0, 0], ["Pd", "1c", 0.5, 0.5, 0.5], ["Pd", "1d", 0, 0, 0.5], ["Pd", "2g", 0, 0.5, 0.8753], ["Sn", "1b", 0.5, 0.5, 0], ["Sn", "2g", 0, 0.5, 0.6292]], "relaxed_in": "r²SCAN", "starting_structure": "a calculated one from the Alexandria database"}, "values": {"log_moment_slope_with_log_volume": 4.3, "hydrostatic_bulk_modulus_GPa": 78.4}, "ground_state": {"method": "r²SCAN", "program": "dft", "energy_above_hull_meV_per_atom": 90, "magnetic_order": "antiferromagnetic", "kind_of_order_is_decided_in_this_method": false}, "notes_on_the_results": {"notes": ["With 2% less and more volume (steps of 0.02 in ln V), and the shape and atoms relaxed, in the same magnetic order, the pressure changes by +1.62 and −1.51 GPa, which is a bulk modulus of 78.4 GPa. Each 1% of volume changes a by 0.53% and c by −0.06%.", "The integral of the spin density's size, which is 0.11 μB per atom, changes by −9.94% when squeezed and by +7.24% when stretched, so d ln m/d ln V is 4.30.", "The remaining notes are on the crystal's structure and ground state.", "The magnetic order is undecided, since the lowest states are too close to rank with confidence.", "In its magnetic order, a distortion strains the crystal by up to 0.4% and shifts atoms by up to 0.04 Å, which is averaged out in the structure that is given."]}, "run_times": {"this_property": ["r²SCAN relaxation in a fixed cell, 8 runs (20 atoms, 216 k-points, spin-polarised): from 2.2 min to 5.6 min (both of those: 4 steps) on 16 vCPUs, summing to 28 min."]}}